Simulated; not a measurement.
{"material": "amorphous SiO₂/largely crystalline HfO₂ with an oxide layer of P, at 10.9×10¹⁴ cations/cm²", "family": "thinner and thicker dipole layers between amorphous silica and largely crystalline hafnia", "design": {"dopant": "P", "codopant": null, "share": 50, "cations": 12}, "added_cations_1e14_per_cm2": {"P": 10.88}, "method": "Learned potentials made this structure. NEP89 quenched the two films, and PET-MAD relaxed them, and then, with every mass set to 25 u, melted the middle of the stack at 5000 K, held it at 3200 K for 4.5 ps, cooled it to 1400 K in 9 ps and then to 100 K, and relaxed it. r²SCAN at 500 eV (PAW, Γ point, dipole correction) then relaxed it for up to 12 steps, towards 0.12 eV/Å. Atoms tagged 0 stayed where the potentials put them, and those tagged 2 moved as one body. The undoped stacks' and crystalline oxides' values were calculated beforehand in the DFT code, with the same PAW files. A threshold shift is the vacuum step of a blank, which is the same stack with a layer of HfO₂, less this stack's. In trials with P alone, at eight cations a cell, no chain of bonds joined the silica to the hafnia in 3 of 16 cells. The shift of such a cell is that of two separate faces with the oxide between them, and not of a bonded gate stack. The blank's layer has as many cations as this one. What HSE06 adds to the blank is taken from a blank with eight. No cell was tested for whether bonds still join the silica to the hafnia.", "check_against_measurements": "At this dose the method failed its check. With La, Al and Y, mean shifts from the blank were 0.37 V off, where predicting no shift gives 0.29, though the three came out in the measured order. From the stack with no layer, which wasn't the check's zero, they were 0.20 V off. The measured values were interpolated or scaled from other doses, and the other elements and quantities are unchecked at this one. No measured shift was compared for P.", "limits": "There is no silicon channel, gate metal or fixed charge, and the layer was put at the interface by hand. The potentials have no explicit long-range electrostatics. PET-MAD's energies favour large dipoles more than r²SCAN's do, so it probably exaggerates differences between layers. The slab's free faces can set its gap. The melt's height is fixed by an assumed volume for each oxide, which the added thickness mostly repeats.", "note": "This is one small glass. Its step scatters from glass to glass by 0.6 to 1.2 V, depending on the layer, so only the mean of many is a prediction. A state's shares are as the DFT code divides it among the atoms, and another division would give other shares.", "zero_of_the_shifts": "The blank only adds HfO₂ to HfO₂, which should shift nothing, yet its vacuum step lies 0.41 ± 0.05 V from that of the stack with no layer, for an unknown cause. So the zero of these shifts is unsure by about that much, and those from the blank were mostly more negative than the measured ones.", "threshold_shift_of_all_cells_V": {"mean": -1.039, "standard_error": 0.156, "cells": 119, "mean_from_the_stack_with_no_layer": -0.634}, "r2SCAN": {"vacuum_step_hafnia_less_silica_eV": -0.805, "slab_gap_eV": 3.566, "highest_filled_state_shares": {"O": 0.95, "Si": 0.0, "Hf": 0.05, "P": 0.0}, "lowest_empty_state_shares": {"O": 0.35, "Si": 0.0, "Hf": 0.64, "P": 0.0}, "threshold_shift_V": -0.944, "largest_force_left_eV_per_angstrom": 0.078, "dopants": {"P": {"effective_coordination_number": 3.82, "oxygen_bond_angstrom": 1.533, "share_of_its_oxygens_on_Si": 0.08, "share_of_its_oxygens_on_Hf": 0.59}}, "Si_O_Si_bridges": 46, "oxygens_on_one_Si": 4, "O_O_bonds": 0}, "structure_from_the_learned_potentials": {"cell_angstrom": [10.5, 10.5, 32.0], "elements": "O Si O O O Si Si Si Si O O Si O O O O Si O O O O O O Si O Si O O O O O Si O O O O Si O O Si O O Si O Si Si O O O Si Si Si Si O Si Si O Si O O O Si Si O O O O O O O O O O Hf O O O Hf Hf Hf O O O Hf O O O O Hf Hf Hf Hf O Hf Hf O O O O O Hf Hf O O O Hf Hf Hf O O O O O O O Hf O O O O O O O Hf O O Hf Hf Hf O O Hf O O O O Hf O O O O O O Hf P O O O O O P P P P O P P O O O O O O O O O O O O O O O O O O O P P O P O O O P O P", "tags": "100111011111110000011000110101110111101010111000010100011101000001110001222211122121211111112122112221212221222211121112211212122111221122112212111111111111111111111111111111111111111111", "positions_angstrom": [[4.926, 9.37, 11.909], [4.524, 10.298, 5.7], [1.972, 4.996, 6.246], [3.528, 0.142, 9.697], [4.416, 2.491, 9.343], [4.532, 1.263, 10.339], [3.104, 3.962, 6.816], [10.152, 7.185, 12.154], [5.388, 8.24, 10.864], [1.067, 8.928, 9.979], [8.698, 6.696, 12.719], [0.989, 9.695, 11.45], [9.861, 3.19, 10.605], [7.488, 2.659, 9.794], [4.598, 0.019, 7.338], [3.506, 0.895, 5.037], [0.924, 6.164, 6.711], [7.426, 4.479, 6.093], [9.435, 8.549, 8.41], [0.878, 6.38, 12.856], [6.871, 7.6, 11.057], [1.912, 10.171, 6.642], [0.801, 6.593, 8.28], [9.848, 1.529, 6.044], [10.456, 8.782, 12.329], [7.401, 6.256, 11.828], [3.828, 8.836, 5.476], [8.412, 1.367, 11.834], [4.62, 3.964, 6.149], [5.918, 4.884, 18.331], [4.728, 4.635, 10.625], [0.127, 7.751, 9.257], [3.237, 8.404, 7.994], [3.994, 1.38, 11.854], [6.043, 5.717, 12.6], [3.338, 5.297, 12.817], [3.862, 10.4, 12.543], [7.57, 10.186, 7.293], [6.414, 1.768, 14.483], [2.565, 8.672, 6.52], [0.453, 0.729, 11.249], [9.697, 3.078, 6.451], [7.585, 1.192, 10.438], [4.28, 7.079, 11.125], [4.576, 5.67, 11.854], [2.15, 1.126, 5.92], [9.974, 0.565, 7.357], [9.91, 5.659, 6.327], [6.497, 2.114, 6.68], [4.656, 4.071, 9.138], [7.138, 0.727, 6.11], [9.93, 1.919, 11.644], [8.919, 4.444, 6.799], [8.658, 4.427, 8.418], [4.135, 9.626, 8.623], [8.517, 3.898, 9.923], [5.329, 8.806, 9.353], [2.03, 5.643, 13.73], [6.092, 4.233, 8.295], [2.38, 9.787, 12.314], [2.488, 2.455, 6.816], [8.942, 10.105, 8.176], [6.124, 3.7, 6.752], [1.508, 7.546, 6.037], [8.492, 1.073, 5.265], [7.9, 5.06, 10.852], [8.557, 0.194, 9.62], [10.086, 6.902, 10.538], [3.309, 4.565, 8.281], [6.03, 0.002, 5.164], [0.724, 1.404, 5.187], [6.061, 0.717, 10.44], [3.574, 2.725, 25.145], [5.324, 3.842, 25.426], [0.077, 5.252, 24.945], [5.317, 5.212, 26.895], [8.393, 9.168, 18.293], [7.116, 1.146, 22.849], [3.677, 8.719, 19.656], [7.076, 1.258, 26.536], [7.074, 0.002, 24.954], [2.681, 5.258, 19.032], [1.823, 10.462, 26.908], [4.695, 8.91, 16.69], [7.071, 7.976, 25.137], [5.049, 9.802, 18.45], [1.794, 9.388, 23.316], [9.611, 6.577, 21.836], [6.904, 9.621, 19.46], [3.59, 3.17, 22.51], [0.184, 5.113, 22.83], [7.023, 4.643, 22.623], [3.562, 5.252, 24.945], [2.371, 5.958, 17.118], [8.827, 3.84, 25.429], [8.82, 5.215, 26.896], [0.602, 6.658, 17.093], [5.442, 8.541, 20.604], [8.829, 10.463, 26.906], [5.324, 10.463, 26.909], [5.321, 9.093, 25.436], [9.759, 8.056, 17.472], [3.571, 0.001, 24.952], [2.736, 2.393, 20.579], [0.076, 2.725, 25.147], [3.567, 6.504, 26.53], [1.824, 3.843, 25.433], [10.355, 10.206, 22.758], [0.076, 0.003, 24.948], [0.07, 7.977, 25.14], [5.328, 2.405, 26.956], [1.816, 7.656, 26.96], [5.258, 3.974, 23.344], [3.492, 7.617, 17.815], [3.709, 4.823, 21.288], [3.575, 1.256, 26.536], [10.335, 8.873, 21.159], [5.311, 9.184, 23.329], [4.816, 1.406, 22.78], [1.827, 2.405, 26.963], [5.322, 7.653, 26.958], [1.261, 5.314, 21.101], [2.254, 1.388, 22.702], [7.069, 6.506, 26.525], [6.528, 6.53, 22.512], [7.067, 5.251, 24.941], [3.662, 10.256, 22.949], [8.822, 9.093, 25.432], [0.076, 1.254, 26.536], [0.627, 0.81, 20.944], [8.014, 8.035, 20.614], [6.904, 8.363, 22.377], [7.078, 2.726, 25.142], [8.817, 7.655, 26.957], [9.09, 1.163, 23.011], [1.809, 3.955, 23.294], [1.82, 9.093, 25.433], [3.569, 7.976, 25.146], [7.092, 10.365, 21.343], [7.954, 3.516, 18.47], [1.821, 5.213, 26.907], [8.825, 2.406, 26.963], [8.703, 9.016, 23.292], [0.07, 6.507, 26.53], [6.045, 0.156, 14.496], [4.236, 5.005, 16.491], [5.752, 2.695, 19.568], [3.034, 10.367, 20.927], [9.975, 7.19, 19.355], [6.017, 3.3, 16.34], [5.637, 4.735, 16.82], [6.594, 3.872, 19.41], [2.645, 5.608, 20.508], [6.846, 7.235, 16.241], [2.075, 9.788, 18.654], [1.762, 10.175, 17.236], [8.405, 2.095, 18.012], [1.658, 1.303, 17.237], [4.519, 0.101, 14.05], [5.821, 7.784, 15.256], [9.978, 2.249, 17.884], [2.893, 9.868, 16.273], [2.907, 7.139, 20.635], [8.967, 4.237, 23.226], [6.297, 7.685, 17.594], [2.433, 6.334, 15.098], [7.028, 9.963, 13.684], [0.173, 2.404, 15.499], [1.332, 4.188, 14.166], [7.949, 1.053, 18.931], [7.939, 1.824, 16.528], [2.155, 1.765, 14.046], [7.129, 2.769, 21.945], [6.705, 5.63, 16.128], [5.93, 10.397, 16.001], [7.076, 4.823, 20.461], [7.2, 2.718, 15.404], [2.07, 1.159, 21.141], [0.404, 9.64, 16.793], [9.531, 7.66, 20.734], [10.376, 2.519, 13.099], [8.333, 7.464, 16.069], [1.433, 3.801, 17.169], [1.029, 2.685, 14.108], [8.062, 3.688, 14.769], [0.745, 2.525, 16.942]]}, "structure_after_r2SCAN": {"cell_angstrom": [10.5, 10.5, 32.0], "elements": "O Si O O O Si Si Si Si O O Si O O O O Si O O O O O O Si O Si O O O O O Si O O O O Si O O Si O O Si O Si Si O O O Si Si Si Si O Si Si O Si O O O Si Si O O O O O O O O O O Hf O O O Hf Hf Hf O O O Hf O O O O Hf Hf Hf Hf O Hf Hf O O O O O Hf Hf O O O Hf Hf Hf O O O O O O O Hf O O O O O O O Hf O O Hf Hf Hf O O Hf O O O O Hf O O O O O O Hf P O O O O O P P P P O P P O O O O O O O O O O O O O O O O O O O P P O P O O O P O P", "tags": "100111011111110000011000110101110111101010111000010100011101000001110001222211122121211111112122112221212221222211121112211212122111221122112212111111111111111111111111111111111111111111", "positions_angstrom": [[4.954, 9.371, 11.943], [4.524, 10.298, 5.7], [1.972, 4.996, 6.246], [3.503, 0.142, 9.684], [4.402, 2.508, 9.398], [4.499, 1.253, 10.356], [3.104, 3.962, 6.816], [10.112, 7.104, 12.12], [5.366, 8.23, 10.884], [1.033, 8.902, 9.991], [8.659, 6.652, 12.703], [0.944, 9.64, 11.472], [9.82, 3.126, 10.568], [7.451, 2.633, 9.761], [4.598, 0.019, 7.338], [3.506, 0.895, 5.037], [0.924, 6.164, 6.711], [7.426, 4.479, 6.093], [9.435, 8.549, 8.41], [0.811, 6.212, 12.743], [6.837, 7.558, 11.049], [1.912, 10.171, 6.642], [0.801, 6.593, 8.28], [9.848, 1.529, 6.044], [10.449, 8.687, 12.347], [7.36, 6.211, 11.822], [3.828, 8.836, 5.476], [8.342, 1.347, 11.83], [4.62, 3.964, 6.149], [5.51, 4.985, 18.343], [4.682, 4.68, 10.623], [0.104, 7.734, 9.254], [3.237, 8.404, 7.994], [3.962, 1.331, 11.879], [6.007, 5.698, 12.608], [3.323, 5.312, 12.891], [3.821, 10.344, 12.551], [7.57, 10.186, 7.293], [6.047, 1.838, 14.532], [2.565, 8.672, 6.52], [0.388, 0.672, 11.32], [9.697, 3.078, 6.451], [7.546, 1.172, 10.419], [4.235, 7.102, 11.18], [4.53, 5.68, 11.885], [2.15, 1.126, 5.92], [9.974, 0.565, 7.357], [9.91, 5.659, 6.327], [6.497, 2.114, 6.68], [4.651, 4.08, 9.148], [7.138, 0.727, 6.11], [9.865, 1.886, 11.644], [8.919, 4.444, 6.799], [8.658, 4.427, 8.418], [4.135, 9.626, 8.623], [8.485, 3.865, 9.906], [5.309, 8.798, 9.374], [1.94, 5.588, 13.725], [6.092, 4.233, 8.295], [2.359, 9.714, 12.282], [2.488, 2.455, 6.816], [8.942, 10.105, 8.176], [6.124, 3.7, 6.752], [1.508, 7.546, 6.037], [8.492, 1.073, 5.265], [7.857, 5.013, 10.847], [8.544, 0.184, 9.619], [10.023, 6.874, 10.502], [3.309, 4.565, 8.281], [6.03, 0.002, 5.164], [0.724, 1.404, 5.187], [6.024, 0.699, 10.428], [3.023, 2.785, 25.153], [4.773, 3.902, 25.435], [-0.474, 5.312, 24.953], [4.766, 5.273, 26.904], [7.904, 9.278, 18.298], [6.566, 1.209, 22.868], [3.177, 8.804, 19.66], [6.526, 1.319, 26.544], [6.523, 0.062, 24.962], [2.147, 5.38, 19.04], [1.272, 10.523, 26.916], [4.203, 9.073, 16.688], [6.52, 8.036, 25.145], [4.531, 9.916, 18.457], [1.244, 9.453, 23.323], [9.036, 6.612, 21.782], [6.405, 9.723, 19.458], [3.038, 3.246, 22.534], [-0.366, 5.193, 22.841], [6.482, 4.714, 22.645], [3.011, 5.313, 24.953], [1.928, 6.089, 17.117], [8.276, 3.901, 25.437], [8.27, 5.276, 26.904], [0.212, 6.906, 17.043], [4.93, 8.639, 20.6], [8.278, 10.523, 26.914], [4.773, 10.524, 26.917], [4.77, 9.154, 25.444], [9.275, 8.21, 17.45], [3.02, 0.061, 24.96], [2.189, 2.46, 20.602], [-0.475, 2.786, 25.155], [3.016, 6.564, 26.538], [1.273, 3.903, 25.441], [9.803, 10.263, 22.756], [-0.475, 0.064, 24.956], [-0.481, 8.038, 25.148], [4.777, 2.466, 26.964], [1.265, 7.716, 26.968], [4.702, 4.049, 23.351], [3.051, 7.726, 17.8], [3.169, 4.882, 21.291], [3.024, 1.316, 26.544], [9.796, 8.915, 21.155], [4.779, 9.248, 23.334], [4.276, 1.462, 22.801], [1.276, 2.466, 26.971], [4.771, 7.714, 26.966], [0.738, 5.443, 21.119], [1.718, 1.455, 22.727], [6.518, 6.566, 26.533], [5.958, 6.593, 22.487], [6.516, 5.312, 24.949], [3.126, 10.309, 22.963], [8.271, 9.154, 25.44], [-0.475, 1.315, 26.544], [0.095, 0.877, 20.966], [7.471, 8.115, 20.593], [6.36, 8.419, 22.364], [6.527, 2.787, 25.15], [8.266, 7.716, 26.965], [8.539, 1.214, 23.025], [1.247, 4.025, 23.296], [1.269, 9.154, 25.441], [3.018, 8.037, 25.154], [6.569, 10.455, 21.331], [7.552, 3.638, 18.482], [1.27, 5.274, 26.915], [8.274, 2.466, 26.971], [8.158, 9.063, 23.292], [-0.481, 6.568, 26.538], [5.83, 0.206, 14.652], [3.752, 4.996, 16.569], [5.339, 2.767, 19.508], [2.5, 10.442, 20.942], [9.428, 7.274, 19.307], [5.618, 3.4, 16.348], [5.177, 4.812, 16.846], [6.175, 3.954, 19.411], [2.124, 5.703, 20.523], [6.346, 7.353, 16.271], [1.572, 9.864, 18.657], [1.274, 10.318, 17.256], [8.022, 2.224, 18.026], [1.271, 1.454, 17.315], [4.34, 0.008, 14.11], [5.338, 7.926, 15.276], [9.584, 2.422, 17.852], [2.395, 9.991, 16.282], [2.428, 7.226, 20.654], [8.431, 4.31, 23.24], [5.798, 7.793, 17.621], [2.127, 6.378, 15.085], [6.915, 10.048, 13.949], [-0.096, 2.481, 15.465], [1.367, 4.085, 14.172], [7.599, 1.166, 18.937], [7.571, 1.962, 16.535], [1.893, 1.591, 14.131], [6.567, 2.841, 21.978], [6.174, 5.755, 16.114], [5.609, 10.51, 16.15], [6.629, 4.887, 20.485], [6.812, 2.839, 15.424], [1.535, 1.224, 21.169], [-0.11, 9.87, 16.812], [8.985, 7.719, 20.7], [10.276, 2.584, 13.06], [7.837, 7.548, 16.098], [1.002, 3.968, 17.15], [0.878, 2.632, 14.135], [7.645, 3.818, 14.766], [0.366, 2.663, 16.944]]}, "run_times": ["melt and quench of 2 cells with the learned potential PET-MAD, 64 runs (186 atoms): 3,452 to 8,199 s each on 4 vCPUs (AMD EPYC, Intel Xeon).", "r²SCAN relaxation, 126 runs (186 atoms): 158 to 898 s each on 16 vCPUs (AMD EPYC, Intel Xeon).", "HSE06 single point, 4 runs (186 atoms): 742 to 1,096 s each on 16 vCPUs (AMD EPYC)."]}